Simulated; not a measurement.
{"formula": "C2H3KS3", "space_group": "P2_1/c", "property": "spin–orbit splittings at the band edges", "method": {"name": "r²SCAN with spin–orbit coupling", "program": "dft", "known_error": "In our tests on 11 semiconductors with no atom heavier than tellurium, r²SCAN's split-off energies were typically 5% under the measured ones (in Carrier and Wei, arXiv:cond-mat/0403409), while its gaps are usually too narrow, and its spin splittings have had only one test against measurement (Sakano et al., arXiv:1205.3005)."}, "notes": ["The bands, and so the gap, were made self-consistent with spin–orbit coupling, with no atom moved.", "The crystal has an inversion, which with time reversal keeps every level twofold, so no band's spins are split.", "Coordinates of k are in the reciprocal axes of the conventional cell.", "The remaining notes are on the crystal's structure and ground state.", "The gap in r²SCAN+rVV10 is typically 20 to 30% too narrow, by our tests."], "structure": {"cell": {"a": 7.552, "b": 6.519, "c": 12.718, "beta": 91.39}, "sites": [["K", "4e", 0.0022, 0.1793, 0.1181], ["C", "4e", 0.2067, 0.1964, 0.3835], ["C", "4e", 0.4541, 0.5388, 0.1656], ["H", "4e", 0.3879, 0.0315, 0.7319], ["H", "4e", 0.4165, 0.0383, 0.5923], ["H", "4e", 0.4216, 0.7014, 0.1603], ["S", "4e", 0.0189, 0.679, 0.1285], ["S", "4e", 0.3122, 0.0096, 0.3078], ["S", "4e", 0.3205, 0.1297, 0.9548]], "relaxed_in": "r²SCAN+rVV10", "starting_structure": "a measured one from the Crystallography Open Database"}, "values": {"r²SCAN_gap_without_the_coupling_eV": 2.49, "r²SCAN_gap_with_the_coupling_eV": 2.48, "valence_top_at": "near k = (0.38, 0, −0.19)", "conduction_bottom_at": "near k = (0, 0.38, 0)", "valence_spin_splitting_meV": 0, "valence_spin_splitting_coefficient_α_eV_Å": 0, "conduction_spin_splitting_meV": 0, "conduction_spin_splitting_coefficient_α_eV_Å": 0}, "ground_state": {"method": "r²SCAN+rVV10", "program": "dft", "energy_above_hull_meV_per_atom": 99, "magnetic_order": "none"}, "notes_on_the_results": {"notes": ["Without the coupling, neither edge is a threefold level that lies clear of the other bands, so no split-off energy is given."]}, "run_times": {"this_property": ["r²SCAN single point (36 atoms, 18 k-points): 18 s on 4 vCPUs (AMD EPYC).", "r²SCAN single point (36 atoms, 64 k-points): 14 s on 16 vCPUs (AMD EPYC).", "r²SCAN single point with band energies, 2 runs (36 atoms, 18 k-points): 16 s (bands at 34 k-points) and 21 s (bands at 57 k-points) on 16 vCPUs (AMD EPYC).", "r²SCAN+SOC single point with band energies (36 atoms, 18 k-points, with a search for the band edges over many further k-points): 37 s on 16 vCPUs (AMD EPYC).", "Together these used 25 vCPU-minutes."]}}